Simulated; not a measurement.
{"formula": "HfPd4Zn2Sn", "space_group": "P4/mmm", "property": "optical response and colour of a metal", "method": {"name": "r²SCAN", "program": "dft", "known_error": "In our tests on 21 metals, its reflectance near 633 nm missed the measured one by 4 percentage points in the median, but by 19 to 28 in copper, TiN and AuAl₂, and in an earlier test by 38 in VN."}, "notes": ["The spectrum is that of independent particles, without local fields or spin–orbit coupling. The free electrons' damping isn't calculated, but taken as 0.1 eV. The transitions between bands are smeared by 0.1 eV, and their lifetimes, which would smooth peaks and dips, are left out.", "A reflectance is a flat surface's at normal incidence, and the colour is that of its mirror reflection in daylight. They and ε are means over polarisations. The film is free-standing and has that mean ε, and the sunlight is AM1.5G. The sphere is far smaller than the wavelength, and a value for a range is a mean over photon energy. The dip is the lowest clear local minimum from 390 to 750 nm, and its place is only rough.", "The lowest plasmon is taken as the first energy at which ε₁ rises through zero with an ε₂ under 2, or under 5 if that zero is sharp. The strongest peak of energy loss can lie far higher. Over 8 eV ε₁ often grazes zero, so the plasmon can be many eV wide, and another zero could have counted. Its energy hasn't been tested against measurement."], "values": {"unscreened_plasma_energy_of_free_electrons_eV": 5.46, "least_unscreened_plasma_energy_over_polarisations_eV": 4.67, "polarisation_of_plasmon_and_onset": "across c", "lowest_plasmon_eV": 12.96, "interband_onset_eV": null, "reflectance_percent": {"450 nm": 44, "550 nm": 44, "633 nm": 44, "650 nm": 46}, "permittivity_at_633_nm": {"ε1": -0.07, "ε2": 11}, "dip_in_reflectance": {"wavelength_nm": 610, "reflectance_percent": 43}, "interband_ε2": {"0.5 eV": 50, "0.75 eV": 31, "1 eV": 19, "1.25 eV": 20, "1.5 eV": 15, "2 eV": 11, "3 eV": 14, "5 eV": 7.4}, "plasmonic_quality_−ε1/ε2_at_633_nm": 0.01, "colour_CIELAB": {"L*": 72, "a*": 0, "b*": 0, "C*": 1}, "sunlight_absorbed_by_an_opaque_piece_percent": 42, "daylight_through_a_10_nm_film_percent": 34, "width_of_hyperbolic_range_eV": 0.0, "absorption_of_a_small_sphere_in_water_um2_per_um3": {"400 to 700 nm": 17, "700 to 1350 nm": 7.5}, "mean_interband_ε2_from_800_to_2500_nm": 25}, "structure": {"cell": {"a": 4.547, "c": 6.193}, "sites": [["Hf", "1a", 0, 0, 0], ["Pd", "4i", 0, 0.5, 0.2525], ["Zn", "1b", 0, 0, 0.5], ["Zn", "1c", 0.5, 0.5, 0], ["Sn", "1d", 0.5, 0.5, 0.5]], "relaxed_in": "r²SCAN", "starting_structure": "a calculated one from the Open Quantum Materials Database"}, "ground_state": {"method": "r²SCAN", "program": "dft", "energy_above_hull_meV_per_atom": 122, "magnetic_order": "none"}, "notes_on_the_results": {"notes": ["The free electrons' plasma energy is 5.46 eV (5.8 across c and 4.7 along c). The plasmon is given for light polarised across c, where the crystal conducts best. That polarisation's ε₁ first rises through zero at 1.90 eV, but with an ε₂ of 9.9 that is too damped to count as a plasmon. The lowest zero that is sharp, or has little loss, is the plasmon at 12.96 eV.", "Up to 8 eV, the mean ε₂ of the transitions between bands has a local peak of 14 at 3.2 eV. For light polarised across c, the ε₂ of the transitions between bands is already over 1 at 0.3 eV, the lowest energy that is looked at, so no onset is given. A clear window, in which it stays under 1 just above the plasmon, is looked for only where the plasmon lies under 5 eV.", "At 633 nm, by axis, ε is 1.3 + 10i across c and −2.9 + 13i along c. Depending on the polarisation, it reflects 40% across c and 52% along c, a contrast of 12 points.", "The absorption of a small sphere of it in water has no strong, clear peak between 0.5 and 5 eV, but rises to 59 μm² per μm³ by 5 eV. The sphere's plasmon needs ε₁ near −3.5 and a small ε₂.", "From 3.75 eV to 5.56 eV, ε₁ is negative for one polarisation and positive for another, and that is the widest of several such stretches. But to count as hyperbolic it has to be larger in size than ε₂ in both, and no such range is 0.05 eV wide. Within that stretch it comes nearest at 4.04 eV, where ε is −3.0 + 11i across c and 1.6 + 7.5i along c."]}, "run_times": {"this_property": ["r²SCAN single point with independent-particle optics (8 atoms, 490 k-points, 245-point k-mesh for the optics, 134 bands, k·p interpolation between the k-points): 86 s on 4 vCPUs (Intel Xeon)."]}}